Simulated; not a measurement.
{"formula": "TaNbCAs", "space_group": "P-3m1", "property": "Bader charges", "method": {"name": "r²SCAN, with Bader's analysis of the density", "program": "our DFT code", "known_error": "In our tests on over 100 crystals, our DFT code's and VASP's mean charges of an element differed by 0.01 e in the median, and by about 0.3 e at most, in perchlorates, where our DFT code's match a calculation with all the electrons."}, "notes": ["Sites are numbered by element in the order of the structure's list, and are given only where an element's atoms differ by 0.05 e or more.", "A Bader charge is not an oxidation state: in a salt it's usually smaller, and in an alloy it also counts how the atoms share the space.", "Our own script averages the atoms' charges, and gives any maximum of the density on a bond between two like atoms of a non-metal or metalloid to those atoms.", "Electrons between the atoms, as in an electride, count as an atom's unless the density has a maximum there.", "The values leave out spin–orbit coupling."], "structure": {"cell": {"a": 3.339, "c": 11.839}, "sites": [["Ta", "2d", "1/3", "2/3", 0.0938], ["Nb", "2d", "1/3", "2/3", 0.4058], ["C", "1a", 0, 0, 0], ["C", "1b", 0, 0, 0.5], ["As", "2d", "1/3", "2/3", 0.7514]], "relaxed_in": "r²SCAN", "starting_structure": "a calculated one from the Open Quantum Materials Database"}, "values": {"mean_charges_e": {"Ta": 1.61, "Nb": 1.49, "C": -1.94, "As": -1.17}, "charges_of_unlike_sites_e": {"C1": -2.0, "C2": -1.87}, "mean_basin_volumes_Å3": {"Ta": 12.5, "Nb": 12.5, "C": 11.9, "As": 20.3}}, "ground_state": {"method": "r²SCAN", "program": "our DFT code", "energy_above_hull_meV_per_atom": 28, "magnetic_order": "none"}, "run_times": {"this_property": ["Our DFT code, r²SCAN single point with Bader charges (8 atoms, 972 k-points): 24 s on 4 vCPUs (AMD EPYC)."]}}